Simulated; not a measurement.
{"formula": "Tl2FePu3O12", "space_group": "C2/m", "property": "effective masses", "method": {"name": "r²SCAN without spin–orbit coupling or phonons, as the bare bands' conductivity masses, averaged over each edge's carriers at 300 K", "program": "The DFT code and BoltzTraP2 26.3.1"}, "notes": ["A carrier's mass is the harmonic mean over directions.", "The distance to the next band is the least at one k-point, among the states within 0.1 eV of the edge.", "A density-of-states mass is that of one band with both spins which would hold as many carriers.", "The moments are held in their order, which a real crystal may have lost at 300 K. Another order, even of nearly the same energy, can halve or double a heavy mass.", "In reality an actinide's 5f bands are much changed by spin–orbit coupling and by correlation, which are left out, so the figures for any edge that is made of them are only a rough guide.", "Coordinates of k are in the reciprocal axes of the conventional cell.", "The remaining notes are on the crystal's structure and ground state.", "A partly filled 5f shell has several states in r²SCAN, and a calculation can end in one that is up to 0.1 eV per atom above the lowest, with another gap and another ranking of the magnetic orders. An order of the 5f electrons can distort a crystal far more here than it really does: in our tests it strained a cubic one by 3.5%.", "r²SCAN puts the filled 5f levels of plutonium too high and the empty ones too low, so the real gap may be much wider than r²SCAN's, as it was by 1.5 to 2 eV in our tests of three dioxides.", "With spin–orbit coupling a gap in r²SCAN is usually too narrow, so it needn't be nearer the real one than the gap without.", "r²SCAN can choose the wrong magnetic order, or give one to a crystal that really has none."], "caution": "Some of these results are doubtful; see the notes after them.", "structure": {"cell": {"a": 12.443, "b": 7.798, "c": 7.461, "beta": 121.13}, "sites": [["Tl", "4i", 0.3174, 0, 0.4931], ["Fe", "2a", 0, 0, 0], ["Pu", "2c", 0, 0, 0.5], ["Pu", "4e", 0.25, 0.25, 0], ["O", "4i", 0.0561, 0, 0.2907], ["O", "4i", 0.3213, 0, 0.0802], ["O", "8j", 0.1272, 0.181, 0.6625], ["O", "8j", 0.1287, 0.1821, 0.0639]], "relaxed_in": "r²SCAN", "starting_structure": "a calculated one from the Alexandria database"}, "values": {"electron_mass_mₑ": 5.7, "electron_masses_by_direction_mₑ": {"at 20° from the normal to the ab plane": 3.6, "along b": 5.8, "at 20° from a": 13}, "electron_density_of_states_mass_mₑ": 3.6, "effective_density_of_conduction_states_at_300_K_per_cm3": 1.7e+20, "conduction_bottom_at": "Γ", "distance_to_the_next_conduction_band_of_its_spin_eV": 0.0, "distance_to_the_conduction_bottom_of_the_other_spin_eV": 0.12, "hole_mass_mₑ": 4.9, "hole_masses_by_direction_mₑ": {"at 17° from [101]": 3.2, "along b": 5.0, "at 15° from [10−1]": 9.9}, "hole_density_of_states_mass_mₑ": 5.7, "effective_density_of_valence_states_at_300_K_per_cm3": 3.4e+20, "valence_top_at": "near k = (1, 0.34, −0.5)", "distance_to_the_next_valence_band_of_its_spin_eV": 0.07, "distance_to_the_valence_top_of_the_other_spin_eV": 0.53}, "ground_state": {"method": "r²SCAN", "program": "dft", "energy_above_hull_meV_per_atom": 139, "magnetic_order": "ferromagnetic"}, "notes_on_the_results": {"notes": ["HSE06 puts the conduction bottom at zone-boundary point k = (1, 0, −0.5), so the electrons' masses may differ from these.", "HSE06 puts the valence top at zone-boundary point k = (1, 0, −0.5), so the holes' masses may differ from these.", "The gap of these bands, 0.83 eV, is well under HSE06's, 2.12, so their edges may be other states than the real ones, or have other shapes.", "The remaining notes are on the crystal's structure and ground state.", "The crystal's relaxation began in space group R-3m with 18 atoms in the primitive cell, and didn't keep that symmetry.", "The ground state's moments on plutonium are the spins alone, without the orbital moments that spin–orbit coupling brings. The real moments on plutonium, and their order, may be quite different, or they may vanish."], "on_the_method": {"known_error": "We have no test on magnets or on bands as narrow as its electrons' and holes', whose masses depend strongly on the functional, and whose real carriers often hop as small polarons."}}, "run_times": {"this_property": ["r²SCAN single point with band energies, 6 runs (18 atoms, 5×5×5 k-mesh, spin-polarised): from 39 s (bands at 1 k-point) to 1.9 min (bands at 320 k-points) on 16 vCPUs (AMD EPYC), summing to 8.1 min.", "BoltzTraP2, band interpolation and Boltzmann transport (18 atoms, 13 bands, 369 irreducible k-points): 8 s on 4 vCPUs (AMD EPYC).", "Together these used 2.2 vCPU-hours."]}}